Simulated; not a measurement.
{"formula": "ZrSb", "space_group": "Cmcm", "property": "Mössbauer parameters", "of": {"nucleus": "121Sb"}, "method": {"name": "r²SCAN", "program": "dft", "known_error": "In our tests its isomer shifts missed 16 measured ones by 0.5 mm/s on average, and its quadrupole couplings missed 83 measured ones of various elements, three of them Sb's, by 10% in the median."}, "notes": ["The parameters are for atoms at rest. Velocities are for the γ ray of 37.13 keV. The coupling is eQVzz, for the ground level's tabulated quadrupole moment Q of −543 mb (Stone, IAEA, INDC(NDS)-0833, 2021). A site's number counts its element's sites in the structure's order.", "The hyperfine field rests on the calculated magnetic order, leaves out its orbital and dipolar parts, and isn't given as a value. At Sb in Pd₂MnSb it was 15% too large (Phys. Rev. C 13, OSTI 7362589).", "The isomer shift is against InSb, from the density at the nucleus by a straight line that is fitted to the measured shifts of 16 sites. In our tests that line put InSb itself at +0.47 mm/s, and not at zero. How well it ranks similar crystals hasn't been tested.", "Spin–orbit coupling is left out, which can move the gradients at and beside Sb. In our tests it moved some heavy elements' by next to nothing, and Bi's in Bi₂Se₃ by over half.", "The gradients are those of the magnetic state, whose order, uneven filling of the orbitals or slight distortion can give a site a gradient or an asymmetry that the structure's symmetry forbids."], "caution": "The crystal's structure or ground state is in some doubt; see the notes after the results.", "structure": {"cell": {"a": 3.857, "b": 10.485, "c": 14.111}, "sites": [["Zr", "4c", 0, 0.1233, 0.25], ["Zr", "8f", 0, 0.4285, 0.1077], ["Sb", "4c", 0, 0.8337, 0.25], ["Sb", "8f", 0, 0.1414, 0.0487]], "relaxed_in": "r²SCAN", "starting_structure": "a calculated one from the Materials Project"}, "values": {"sites": {"Sb1": {"isomer_shift_mm_per_s": 1.69, "quadrupole_coupling_mm_per_s": -0.79, "Vzz_1e21_V_per_m2": 1.81, "asymmetry": 0.79, "Vzz_axis": "along c", "contact_hyperfine_field_T": null}, "Sb2": {"isomer_shift_mm_per_s": 0.71, "quadrupole_coupling_mm_per_s": 6.26, "Vzz_1e21_V_per_m2": -14.3, "asymmetry": 0.65, "Vzz_axis": "at 17° to its shortest bond (to Zr)", "contact_hyperfine_field_T": null}}, "mean_isomer_shift_mm_per_s": 1.04}, "ground_state": {"method": "r²SCAN", "program": "dft", "energy_above_hull_meV_per_atom": 0, "magnetic_order": "ferromagnetic", "kind_of_order_is_decided_in_this_method": false}, "notes_on_the_results": {"notes": ["At Sb1 the calculation gives a contact hyperfine field of −1.3 T, counted as positive along the crystal's net spin moment.", "At Sb2 the calculation gives a contact hyperfine field of −3.6 T, counted as positive along the crystal's net spin moment.", "By Löwdin's projections, Sb1's valence shell holds 1.51 s and 3.76 p electrons, of which the p orbital along the axis of Vzz holds 1.25 electrons, and the two across it 1.26 each on average; Sb2's valence shell holds 1.58 s and 3.60 p electrons, of which the p orbital along the axis of Vzz holds 1.28 electrons, and the two across it 1.16 each on average. These counts move charge from anions to cations, so they compare only between sites with like neighbours, and to about 0.03 electron. In our tests an imbalance of under 0.2 electron followed the gradient poorly. In a few test crystals an s electron was worth about −19 mm/s of shift, and a p electron +1.", "The remaining notes are on the crystal's structure and ground state.", "The magnetic order is undecided, since the lowest states are too close to rank with confidence. DFT often gives a metal weak moments that the real one lacks, so this one's may not be real."]}, "run_times": {"this_property": ["r²SCAN single point with electric field gradients, 2 runs (12 atoms, spin-polarised): 50 s (300 k-points) and 59 s (648 k-points) on 16 vCPUs (AMD EPYC).", "r²SCAN single point (12 atoms, 300 k-points, spin-polarised): 52 s on 16 vCPUs (AMD EPYC).", "Together these used 43 vCPU-minutes."]}}